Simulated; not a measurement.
{"formula": "CsBiHg2S4", "space_group": "I222", "property": "spin–orbit splittings at the band edges", "method": {"name": "r²SCAN with spin–orbit coupling", "program": "dft", "known_error": "In our tests on 11 semiconductors with no atom heavier than tellurium, r²SCAN's split-off energies were typically 5% under the measured ones (in Carrier and Wei, arXiv:cond-mat/0403409), while its gaps are usually too narrow, and its spin splittings have had only one test against measurement (Sakano et al., arXiv:1205.3005)."}, "notes": ["The bands, and so the gap, were made self-consistent with spin–orbit coupling, with no atom moved.", "Coordinates of k are in the reciprocal axes of the conventional cell.", "The remaining notes are on the crystal's structure and ground state.", "Without spin–orbit coupling, the gap in r²SCAN+rVV10 of a compound of Pb, Bi or Po can be far wider than the real one, as it is in PbTe and Bi₂Te₃.", "With spin–orbit coupling a gap in r²SCAN+rVV10 is usually too narrow, so it needn't be nearer the real one than the gap without."], "values": {"r²SCAN_gap_without_the_coupling_eV": 1.63, "r²SCAN_gap_with_the_coupling_eV": 1.33, "valence_top_at": "near k = (0.13, 0.01, 0.36)", "conduction_bottom_at": "near k = (0.67, 0, 0)", "valence_spin_splitting_meV": 33, "conduction_spin_splitting_meV": 85}, "structure": {"cell": {"a": 6.929, "b": 8.097, "c": 8.852}, "sites": [["Cs", "2a", 0, 0, 0], ["Bi", "2c", 0, 0, 0.5], ["Hg", "4j", 0, 0.5, 0.1841], ["S", "8k", 0.2363, 0.1815, 0.3189]], "relaxed_in": "r²SCAN+rVV10", "starting_structure": "a calculated one from the Alexandria database"}, "ground_state": {"method": "r²SCAN+rVV10", "program": "dft", "energy_above_hull_meV_per_atom": 96, "magnetic_order": "none"}, "notes_on_the_results": {"notes": ["Without the coupling, neither edge is a threefold level that lies clear of the other bands, so no split-off energy is given.", "Spins at the valence edge: the band's two branches lie 33 meV apart. The edge is a valley away from the k-points at which time reversal makes them meet, so it has no linear coefficient. Of such points the band comes nearest to the edge at the zone-boundary point k = (0.5, 0.5, 0), 37 meV lower, near which its branches part by 2αk, with α of 0.08 eV Å along [2 −1 0], under 0.05 roughly along [2 3 0], and next to nothing at right angles to both.", "Spins at the conduction edge: the band's two branches lie 85 meV apart, with their spins along [1 0 0]. The edge is a valley away from the k-points at which time reversal makes them meet, so it has no linear coefficient. Of such points the band comes nearest to the edge at the zone-boundary point k = (0.5, 0.5, 0), 237 meV higher, near which its branches part by 2αk, with α of 0.57 eV Å along [2 1 0] and next to nothing across it."]}, "run_times": {"this_property": ["r²SCAN single point, 2 runs (8 atoms): 14 s (45 k-points) and 24 s (192 k-points) on 4 vCPUs (Intel Xeon).", "r²SCAN single point with band energies, 4 runs (8 atoms, 45 k-points): from 15 s (bands at 22 k-points) to 27 s (bands at 53 k-points) on 4 vCPUs (Intel Xeon), summing to 76 s.", "r²SCAN+SOC single point with band energies (8 atoms, 45 k-points, with a search for the band edges over many further k-points): 64 s on 16 vCPUs (Intel Xeon).", "Together these used 25 vCPU-minutes."]}}